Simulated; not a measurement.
{"formula": "Hg2CdS3", "space_group": "Cc", "property": "surface energy and band edges", "of": {"face": "(1 1 0)", "terminations": ["Hg, with S at 0.26 Å, Hg at 1.00 Å, S at 1.26 Å and Cd at 1.98 Å beneath it as cut", "S, with Hg at 0.23 Å, S at 1.00 Å, Hg at 1.23 Å and S at 1.97 Å beneath it as cut"]}, "method": {"name": "r²SCAN+rVV10 on a slab", "program": "dft"}, "notes": ["The cut breaks 9.8 Hg–S (2.55 Å) bonds per nm², for the two new faces together.", "The slab's two sides differ, so its energy and stress are their means, and any pair of numbers is in the order of the terminations.", "The slab is bare and stoichiometric. A learned potential (PET-OMat) chose its cut.", "The values leave out spin–orbit coupling."], "caution": "Some of these results are doubtful; see the notes after them.", "values": {"mean_surface_energy_J_per_m2": null, "ionisation_energy_eV": null, "electron_affinity_eV": null}, "structure": {"cell": {"a": 7.2, "b": 12.468, "c": 7.207, "beta": 109.52}, "sites": [["Hg", "4a", 0.0004, 0.0831, -0.0008], ["Hg", "4a", 0, 0.2507, 0.5], ["Cd", "4a", 0.4993, 0.0834, 0.4988], ["S", "4a", 0.3727, 0.4163, 0.1234], ["S", "4a", 0.3766, 0.0818, 0.1264], ["S", "4a", 0.3762, 0.249, 0.624]], "relaxed_in": "r²SCAN+rVV10", "starting_structure": "a calculated one from the Alexandria database", "slab": {"atoms": 36, "thickness_A": 17.9, "surface_cell": {"a": 7.2, "b": 7.21, "gamma": 80.4}}}, "ground_state": {"method": "r²SCAN+rVV10", "program": "dft", "energy_above_hull_meV_per_atom": 32, "magnetic_order": "none"}, "notes_on_the_results": {"notes": ["As cut, the slab seems to have an electric field inside, from a polar cut or from charge that passes between its sides, and it wasn't relaxed. Another termination of this face needn't have one. Such a field tilts a slab's levels, and makes its energy depend on its thickness. So its figures are unreliable, and none is given as a value.", "The remaining notes are on the crystal's structure and ground state.", "In r²SCAN+rVV10, a gap as narrow as this crystal's is often half the real one, or less."], "on_the_method": {"known_error": "None applies, since it gives no value."}}, "run_times": {"this_property": ["The learned potential PET-OMat, first guess at the structure, which DFT may not use (12 atoms): 15 s on 4 vCPUs (AMD EPYC).", "The learned potential PET-OMat, screening and relaxations of candidate slabs, 4 runs (at most 128 atoms): from 53 s (1 face) to 6.0 min (15 faces) on 16 vCPUs, summing to 8.8 min.", "r²SCAN+rVV10 single point, 20 runs: from 16 s (12 atoms, 153 k-points) to 4.1 min (36 atoms, 64 k-points, cell with vacuum) on 16 vCPUs (AMD EPYC), summing to 29 min.", "r²SCAN+rVV10 single point, 2 runs (12 atoms, 96 k-points): 46 to 66 s each on 4 vCPUs.", "r²SCAN+rVV10 relaxation in a fixed cell, 7 runs (cell with vacuum): from 33 s (24 atoms, 16 k-points, 4 steps) to 4.5 min (96 atoms, 8 k-points, 7 steps) on 16 vCPUs (AMD EPYC), summing to 13 min.", "r²SCAN+rVV10 single point with band energies, 3 runs (cell with vacuum): from 88 s (36 atoms, 16 k-points, bands at 20 k-points) to 7.2 min (96 atoms, 9 k-points, bands at 14 k-points) on 16 vCPUs (AMD EPYC), summing to 14 min.", "r²SCAN+rVV10 single point with band energies, 2 runs (12 atoms, bands at 1 k-point): 24 s (4×4×4 k-mesh) and 26 s (63 k-points) on 4 vCPUs (AMD EPYC).", "HSE06 single point (12 atoms, 63 k-points): 34 s on 16 vCPUs (AMD EPYC).", "HSE06 single point, 2 runs (cell with vacuum): 11 min (24 atoms, 9 k-points) and 58 min (60 atoms, 3 k-points) on 16 vCPUs (AMD EPYC).", "HSE06 single point (60 atoms, 4 k-points, cell with vacuum): 77 min on 32 vCPUs (AMD EPYC).", "Together these used 77 vCPU-hours.", "These runs were for 6 cuts of its faces together."]}}